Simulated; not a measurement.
{"formula": "CaH2", "space_group": "P6_3/mmc", "property": "band gap under pressure", "method": {"name": "r²SCAN, from cells of slightly less and more volume with the shape and atoms relaxed, at 0 K", "program": "dft", "known_error": "In our tests of r²SCAN on nine mostly stiff crystals without moments, the gap's dE/d ln V was on average 1.0 eV from the measured one and its dE/dP 7 meV per GPa, though a soft crystal's error per GPa can be many times that."}, "notes": ["The remaining notes are on the crystal's structure and ground state.", "A real form can lie above another if it is made at high pressure or temperature. DFT can also misrank two forms, as r²SCAN puts rutile above anatase, and hcp Co above bcc.", "The gap in r²SCAN is typically 20 to 30% too narrow, by our tests."], "caution": "Some of these results are doubtful; see the notes after them.", "structure": {"cell": {"a": 3.798, "c": 5.334}, "sites": [["Ca", "2c", "1/3", "2/3", 0.25], ["H", "2a", 0, 0, 0], ["H", "2d", "1/3", "2/3", 0.75]], "relaxed_in": "r²SCAN", "starting_structure": "a calculated one from the Materials Project"}, "values": {"gap_slope_with_pressure_meV_per_GPa": 6.5, "gap_slope_with_log_volume_eV": -0.31, "least_direct_gap_slope_with_log_volume_eV": 1.22, "hydrostatic_bulk_modulus_GPa": 47.1}, "ground_state": {"method": "r²SCAN", "program": "dft", "energy_above_hull_meV_per_atom": 61, "band_gap_eV": 1.11, "magnetic_order": "none"}, "notes_on_the_results": {"notes": ["With 2% less and more volume (steps of 0.02 in ln V), and the shape and atoms relaxed, the pressure changes by +0.98 and −0.90 GPa, which is a bulk modulus of 47.1 GPa. Each 1% of volume changes a by 0.20% and c by 0.60%.", "The r²SCAN gap changes by +8 meV when squeezed and by −4 meV when stretched, so dE/d ln V is −0.31 eV and dE/dP is 6.5 meV per GPa. The two sides differ, so that slope is rough.", "The least direct gap changes by −24 meV when squeezed and by +25 meV when stretched, so its dE/d ln V is 1.22 eV and its dE/dP is −25.8 meV per GPa.", "A slope of under 1 eV in the volume is within the method's error, so even its sign is unsure.", "The remaining notes are on the crystal's structure and ground state.", "The crystal lies 61 meV per atom above another structure of this formula, a measured one (COD 4103660) in space group Pnma."]}, "run_times": {"this_property": ["r²SCAN relaxation in a fixed cell, 5 runs (6 atoms, 700 k-points, 1 step): 4 to 6 s each on 4 vCPUs (AMD EPYC), summing to 25 s.", "r²SCAN single point with band energies, 3 runs (6 atoms, 180 k-points, bands at 51 k-points): 4 to 5 s each on 4 vCPUs (AMD EPYC), summing to 13 s.", "Together these used 2.5 vCPU-minutes."]}}